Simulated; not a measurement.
{"material": "amorphous B₄₀N₂₉C₂₆H₅ at 2.965 g/cm³", "nominal_atomic_percent": {"B": 40.0, "C": 26.0, "H": 5.0, "N": 29.0}, "how_its_cells_were_made": "Learned potentials (NEPs) cooled 6 melts of about 104 atoms (starting temperature 4000 K) at 8.8 to 140 K/ps, at the stated density. Of several coolings of each, the amorphous one of lowest energy was annealed by the learned potential PET-MAD. The amorphous ones were 6 from NEP89. VASP, in r²SCAN+rVV10 without spin, then relaxed each glass's atoms at 0 K. Springs hindered gas molecules from forming while it was hot. The density is an input. So fast a quench leaves far more dangling bonds than a real film has, and the composition may really crystallise or unmix.", "cell": "Number 3 of 6. One cell's values scatter about the glass's.", "atoms_in_the_cell": {"B": 42, "C": 27, "H": 6, "N": 30}, "structure": {"method": "A learned potential's quench, last relaxed in r²SCAN+rVV10 by our DFT code.", "cubic_cell_side_angstrom": 8.77, "positions_angstrom": {"B": [[5.03, 6.16, 0.44], [0.17, 6.11, 3.43], [1.98, 0.46, 6.25], [6.83, 2.41, 0.17], [5.54, 6.48, 7.53], [6.56, 1.29, 6.87], [7.37, 7.56, 4.59], [2.94, 6.74, 0.51], [4.52, 7.52, 1.76], [1.44, 1.31, 3.49], [6.64, 5.93, 2.59], [0.9, 5.74, 8.59], [7.46, 7.16, 0.09], [2.92, 2.42, 0.05], [0.77, 3.57, 7.94], [0.95, 4.99, 6.08], [0.03, 0.87, 6.51], [0.59, 2.02, 0.92], [7.45, 1.25, 4.41], [8.75, 0.07, 2.53], [5.35, 7.91, 0.07], [4.93, 4.06, 8.19], [8.06, 5.43, 5.01], [8.67, 6.98, 1.5], [2.38, 6.01, 3.45], [0.56, 8.62, 5.21], [2.46, 6.74, 5.31], [5.28, 3.82, 1.88], [6.97, 1.89, 2.14], [0.78, 8.41, 8.26], [3.52, 2.68, 6.64], [8.15, 4.14, 1.54], [0.6, 3.99, 3.85], [4.64, 6.89, 4.14], [7.91, 6.48, 6.37], [2.42, 0.42, 1.35], [4.32, 3.95, 4.38], [2.08, 2.97, 5.34], [7.4, 4.84, 7.95], [6.82, 3.65, 3.8], [4.67, 1.37, 1.47], [8.07, 3.18, 5.93]], "C": [[4.85, 0.17, 2.44], [2.7, 6.2, 6.8], [6.77, 8.6, 0.38], [1.14, 5.52, 4.61], [1.68, 2.86, 3.76], [2.2, 8.48, 7.68], [7.0, 3.93, 6.76], [3.34, 3.91, 5.63], [2.62, 3.57, 2.66], [3.61, 5.09, 6.41], [4.03, 0.3, 3.76], [5.9, 4.43, 6.01], [4.99, 8.28, 4.77], [4.86, 8.74, 6.22], [4.94, 5.16, 6.85], [2.11, 7.49, 2.85], [4.67, 7.83, 7.4], [6.23, 0.0, 2.82], [7.23, 0.21, 1.86], [3.19, 7.28, 7.73], [1.95, 4.94, 2.29], [7.18, 0.93, 8.22], [2.5, 8.73, 3.75], [2.04, 8.2, 5.08], [6.41, 8.64, 4.21], [4.1, 3.69, 2.96], [5.19, 1.31, 6.27]], "H": [[2.77, 0.52, 8.08], [4.08, 1.36, 4.03], [4.62, 5.53, 2.74], [2.67, 4.7, 0.34], [2.45, 2.95, 1.82], [5.24, 1.75, 5.28]], "N": [[0.45, 4.78, 2.52], [7.1, 6.32, 7.63], [8.65, 0.72, 7.92], [8.66, 4.59, 8.72], [8.07, 2.62, 1.24], [7.5, 6.3, 3.86], [6.45, 3.64, 8.11], [2.17, 5.46, 0.82], [1.07, 0.87, 1.7], [2.83, 7.73, 1.58], [3.49, 6.23, 4.39], [2.52, 1.8, 6.13], [0.3, 7.18, 0.13], [1.4, 5.74, 7.21], [3.37, 1.4, 0.95], [6.86, 2.24, 3.52], [1.5, 2.69, 0.01], [5.14, 6.45, 2.78], [5.7, 4.18, 4.75], [4.89, 4.82, 0.72], [5.74, 2.35, 1.27], [0.7, 3.57, 6.46], [8.19, 7.74, 5.77], [0.64, 7.39, 2.66], [6.71, 4.41, 2.41], [7.69, 1.66, 5.89], [0.09, 0.67, 3.97], [3.85, 3.08, 8.0], [8.06, 3.97, 4.61], [7.4, 6.46, 1.42]]}}, "density": {"method": "It's an input.", "g_per_cm3": 2.97}, "pressure": {"method": "The static pressure at that density, in r²SCAN+rVV10 by our DFT code.", "known_error": "It was within 1.5 GPa of VASP's in 19 films. It depends on the quench, and isn't a prediction of a deposited film's stress.", "caution": "Some of these results are doubtful; see the notes after them.", "gpa": 12.8, "notes_on_the_results": {"caution": ["At this density the quenched network is strongly compressed, so the values below aren't those of a film that is free of stress."]}}, "thermal_conductivity": {"method": "Calculated by the harmonic theory of Allen and Feldman, in r²SCAN+rVV10 without spin, by our plane-wave PAW DFT code. That relaxed the cell's atoms again at its volume, to 0.003 eV/Å, and found its force constants by perturbation theory, at 500 eV and the k-point (¼, ¼, ¼). They were interpolated to 4×4×4 wavevectors, with the long-ranged forces of the Born charges. A mode's diffusivity sums its couplings to the others by the heat flux, and we gave that sum's delta function a Gaussian's standard deviation of 2.6 meV, which is four spacings of the lower half of the modes. The modes have Bose–Einstein statistics, and the structure is frozen at every temperature. Anharmonicity, the long free paths of sound waves, any electrons' heat and a film's interfaces are left out.", "known_error": "It failed its check, and can read far too low. For 17 films of silicon nitride, silicon and carbon at room temperature, it gave a median 0.7 of the measured value, and 0.4 to 1.0 for eight in ten. It told them apart no better than one constant does. Hydrogenated silicon came out at a third of the measured value, and a bulk diamond-like carbon at under a tenth. Three carbon films read 0.8 to 1.5 at room temperature, and 0.4 to 0.9 at 100 K.", "cautions": ["Some of these results are doubtful; see the notes after them."], "at_300_k_w_per_m_k": 1.99, "along_x_y_and_z_at_300_k_w_per_m_k": [2.02, 1.86, 2.1], "by_temperature_w_per_m_k": {"100 K": 0.452, "150 K": 0.871, "200 K": 1.29, "250 K": 1.67, "300 K": 1.99, "400 K": 2.46, "500 K": 2.76, "600 K": 2.97}, "notes_on_the_results": {"cautions": ["In this cell, halving or doubling the Gaussian changes the value at 100 K by 30%."]}}, "dielectric_response": {"method": "Perturbation theory in r²SCAN+rVV10 by our DFT code, on a shifted 2×2×2 mesh, with the ions' part from the harmonic modes at Γ. One soft mode can dominate that part in a cell.", "known_error": "These weren't checked against measurements, and defect levels in a quenched cell's gap can inflate them. In 16 cells the electronic constant was a median 7% above that of a method in VASP, and the static one 11%.", "electronic_dielectric_constant": 7.19, "static_dielectric_constant": 11.8, "mean_born_charges_e": {"B": 1.88, "C": -0.55, "H": 0.26, "N": -2.19}}, "run_times": ["r²SCAN+rVV10 relaxation, perturbation theory with a field and Allen–Feldman sums in our DFT code (105 atoms): 455 s on 16 vCPUs (AMD EPYC)."]}